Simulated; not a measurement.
{"formula": "La8ZnAl2", "space_group": "Immm", "property": "relaxed structure and formation energy", "method": {"name": "r²SCAN", "program": "dft", "known_error": "On alloys and other crystals with few anions or none in our tests, it missed measured formation enthalpies by 0.05 eV per atom and volumes by 1.5% on average. Its competing phases and elements may have used any of our builds. Put on one zero, their energies agreed within 0.13 meV per atom in nine of ten, but about one magnetic run in fifty ended in another state."}, "notes": ["A learned potential took the relaxation's first steps, and DFT finished it. No distortion of lower symmetry was looked for, except any that an order of spins or orbitals brings, so the crystal may be unstable against one.", "The hull is built from a list of measured and predicted phases of these elements, in the same method. Most of those were relaxed by a learned potential and then loosely by DFT, which in a few left the potential's cell as it was.", "The states at the Fermi level are averaged over about 0.1 eV.", "A label such as La1 counts that element's sites, in the structure's order.", "The formation energy is relative to double hcp La, hcp Zn and fcc Al.", "Our list of phases has no other structure of this formula, so none was compared."], "values": {"formation_energy_eV_per_atom": -0.171, "energy_above_hull_meV_per_atom": 84, "cohesive_energy_eV_per_atom": 3.82, "band_gap_eV": 0.0, "states_at_fermi_level_per_eV_per_atom": 1.08, "unenhanced_sommerfeld_coefficient_mJ_per_K2_per_mol_of_atoms": 2.55, "density_g_per_cm3": 5.98, "volume_Å3_per_atom": 31.08, "magnetic_order": "none", "dimensions_of_bonding": 3, "is_polar": false, "nearest_neighbours_Å": {"La–La": 2.9, "La–Al": 3.31, "La–Zn": 3.34}, "neighbours": {"La1": "7 La (1 at 2.90, 4 at 3.47 and 2 at 3.68 Å), 2 Al at 3.31 Å and 2 Zn at 3.95 Å", "La2": "2 Zn at 3.34 Å, 2 Al at 3.49 Å and 8 La (4 at 3.57, 2 at 3.65 and 2 at 3.68 Å) [distorted cuboctahedron]", "La3": "3 Al (1 at 3.32 and 2 at 3.33 Å), 1 Zn at 3.35 Å and 8 La at 3.47 to 3.97 Å", "Zn": "12 La (4 at 3.34, 4 at 3.35 and 4 at 3.95 Å)", "Al": "10 La at 3.31 to 3.49 Å"}, "lowest_mixture_of_other_formulas": [{"formula": "La3Al", "space_group": "P6_3/mmc", "share_of_atoms": 0.727, "formation_energy_eV_per_atom": -0.259, "structure_is_from": "the Materials Project"}, {"formula": "La2Zn", "space_group": "I4/mmm", "share_of_atoms": 0.273, "formation_energy_eV_per_atom": -0.242, "structure_is_by_analogy": true}], "energy_above_that_mixture_meV_per_atom": 84}, "structure": {"cell": {"a": 5.146, "b": 8.902, "c": 14.924}, "sites": [["La", "4g", 0, 0.3371, 0], ["La", "4i", 0, 0, 0.1431], ["La", "8l", 0, 0.2229, 0.3485], ["Zn", "2b", 0, 0.5, 0.5], ["Al", "4j", 0.5, 0, 0.3007]], "relaxed_in": "r²SCAN", "before_relaxation": {"source": "a calculated one from the Alexandria database", "space_group": "Immm", "cell": {"a": 5.162, "b": 8.965, "c": 14.784}, "sites": [["La", "4g", 0, 0.3358, 0], ["La", "4i", 0, 0, 0.1431], ["La", "8l", 0, 0.2213, 0.3468], ["Zn", "2b", 0, 0.5, 0.5], ["Al", "4j", 0.5, 0, 0.2998]]}}, "notes_on_the_results": {"notes": ["No lower state came from starting with parallel or opposed spins."]}, "run_times": {"relaxation_and_ground_state": ["The learned potential PET-MAD, first guess at the structure, which DFT may not use (11 atoms): 17 s on 4 vCPUs (AMD EPYC).", "r²SCAN single point, 11 runs (11 atoms): from 13 s (96 k-points, light settings) to 47 s (96 k-points, spin-polarised, light settings) on 4 vCPUs, summing to 5.9 min.", "r²SCAN single point, 6 runs: from 13 s (11 atoms, 300 k-points) to 23 s (11 atoms, 96 k-points, spin-polarised, light settings) on 16 vCPUs (AMD EPYC), summing to 2.0 min.", "r²SCAN relaxation (11 atoms, 120 k-points, 7 steps): 16 s on 16 vCPUs (AMD EPYC).", "r²SCAN single point with band energies (11 atoms, 135 k-points, bands at 136 k-points): 18 s on 16 vCPUs (AMD EPYC).", "Together these used 66 vCPU-minutes."]}}